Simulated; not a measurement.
{"formula": "Ag3As2Se4", "space_group": "C2/c", "property": "band gap", "method": {"name": "HSE06, without phonons or spin–orbit coupling", "program": "dft", "known_error": "In our tests HSE06 closed several narrow gaps, of up to 0.3 eV, and an optical one of 0.75 eV. A zero can also be false where the real crystal has a lower symmetry."}, "notes": ["The calculation keeps the crystal's symmetry, so it could miss a gap that needs orbitals or charges to order, or atoms to pair."], "structure": {"cell": {"a": 12.134, "b": 12.249, "c": 5.642, "beta": 96.13}, "sites": [["Ag", "4e", 0, 0.0357, 0.25], ["Ag", "8f", 0.1296, 0.3772, 0.0299], ["As", "8f", 0.1538, 0.2047, 0.4854], ["Se", "8f", 0.0861, 0.3854, 0.5249], ["Se", "8f", 0.1547, 0.1289, 0.8802]], "relaxed_in": "r²SCAN", "starting_structure": "a calculated one from the Alexandria database"}, "values": {"band_gap_eV": 0.0}, "ground_state": {"method": "r²SCAN", "program": "dft", "energy_above_hull_meV_per_atom": 99, "band_gap_eV": 0.0, "magnetic_order": "none"}, "run_times": {"this_property": ["HSE06 single point with band energies (18 atoms, 45 k-points, bands at 11 k-points): 68 s on 32 vCPUs (Intel Xeon).", "HSE06 single point (18 atoms, 45 k-points): 41 s on 32 vCPUs (AMD EPYC).", "Together these used 58 vCPU-minutes."]}}